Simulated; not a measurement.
{"formula": "Ti3Mo", "space_group": "Fm-3m", "property": "relaxed structure and formation energy", "method": {"name": "r²SCAN", "program": "dft", "known_error": "On alloys and other crystals with few anions or none in our tests, it missed measured formation enthalpies by 0.05 eV per atom and volumes by 1.5% on average. Its competing phases and elements may have used any of our builds. Put on one zero, their energies agreed within 0.13 meV per atom in nine of ten, but about one magnetic run in fifty ended in another state."}, "notes": ["A learned potential took the relaxation's first steps, and DFT finished it. No distortion of lower symmetry was looked for, except any that an order of spins or orbitals brings, so the crystal may be unstable against one.", "The hull is built from a list of measured and predicted phases of these elements, in the same method. Most of those were relaxed by a learned potential and then loosely by DFT, which in a few left the potential's cell as it was.", "In our tests the cohesive energies of 22 transition metals missed by 0.4 eV per atom on average, and a compound carries its elements' errors in proportion.", "The states at the Fermi level are averaged over about 0.1 eV.", "A label such as Ti1 counts that element's sites, in the structure's order.", "The formation energy is relative to ω-Ti (lower in r²SCAN than its usual form) and bcc Mo.", "r²SCAN can give a metal moments that are too large, or that the real one lacks, and can choose the wrong order."], "structure": {"cell": {"a": 6.419}, "sites": [["Ti", "4a", 0, 0, 0], ["Ti", "8c", 0.25, 0.25, 0.25], ["Mo", "4b", 0.5, 0.5, 0.5]], "relaxed_in": "r²SCAN", "before_relaxation": {"source": "a calculated one from the Open Quantum Materials Database", "space_group": "Fm-3m", "cell": {"a": 6.401}, "sites": [["Ti", "4a", 0, 0, 0], ["Ti", "8c", 0.25, 0.25, 0.25], ["Mo", "4b", 0.5, 0.5, 0.5]]}}, "values": {"formation_energy_eV_per_atom": -0.009, "energy_above_hull_meV_per_atom": 57, "cohesive_energy_eV_per_atom": 4.93, "band_gap_eV": 0.0, "states_at_fermi_level_per_eV_per_atom": 1.28, "unenhanced_sommerfeld_coefficient_mJ_per_K2_per_mol_of_atoms": 3.02, "density_g_per_cm3": 6.01, "volume_Å3_per_atom": 16.53, "magnetic_order": "ferrimagnetic", "kind_of_order_is_decided_in_this_method": true, "net_moment_μB_per_formula_unit": 2.66, "dimensions_of_bonding": 3, "is_polar": false, "nearest_neighbours_Å": {"Ti–Mo": 2.78, "Ti–Ti": 2.78}, "neighbours": {"Ti1": "8 Ti at 2.78 Å and 6 Mo at 3.21 Å", "Ti2": "4 Mo at 2.78 Å and 10 Ti (4 at 2.78 and 6 at 3.21 Å)", "Mo": "14 Ti (8 at 2.78 and 6 at 3.21 Å)"}, "lowest_mixture_of_other_formulas": [{"formula": "Ti2Mo", "space_group": "C2/m", "share_of_atoms": 0.75, "formation_energy_eV_per_atom": -0.087, "structure_is_by_analogy": true}, {"formula": "Ti", "share_of_atoms": 0.25}], "energy_above_that_mixture_meV_per_atom": 57}, "measured": ["Measured on Ti0.75Mo0.25 (alloy, Im-3m): Sommerfeld coefficient 7 mJ/(K²·mol of atoms) (quenched, nominal composition, low-temperature specific heat).", "Measured on Ti0.75Mo0.25 (alloy, β (bcc), Im-3m): Sommerfeld coefficient 7 mJ/(K²·mol of atoms)."], "notes_on_the_results": {"notes": ["Another structure of this formula, one built by analogy with a form of Zr₃Mo, in space group Immm, lies 37 meV per atom below the crystal. That structure has a formation energy of −0.046 eV per atom and 16.6 Å³ per atom, and is listed with 4 atoms in its primitive cell. On its own mesh of k-points, that structure's gap is zero in r²SCAN."]}, "run_times": {"relaxation_and_ground_state": ["The learned potential PET-MAD, first guess at the structure, which DFT may not use (4 atoms): 9 s on 4 vCPUs (Intel Xeon).", "r²SCAN single point (4 atoms, 5×5×5 k-mesh, spin-polarised): 6 s on 4 vCPUs (Intel Xeon).", "r²SCAN relaxation (4 atoms, 8×8×8 k-mesh, spin-polarised, 4 steps): 10 s on 4 vCPUs (Intel Xeon).", "r²SCAN relaxation (4 atoms, 15×15×15 k-mesh, spin-polarised, 4 steps): 7 s on 16 vCPUs (AMD EPYC).", "r²SCAN single point, 12 runs (light settings): from 8 s (4 atoms, 9×9×9 k-mesh) to 46 s (8 atoms, 432 k-points, spin-polarised) on 4 vCPUs (Intel Xeon), summing to 3.4 min.", "r²SCAN single point with band energies (4 atoms, 15×15×15 k-mesh, bands at 132 k-points, spin-polarised): 20 s on 4 vCPUs (Intel Xeon).", "Together these used 19 vCPU-minutes."]}}